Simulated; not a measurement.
{"material": "amorphous Si₅₆B₂₅Ge₁₀Li₉ oxide", "nominal_atomic_percent": {"B": 9.12, "Ge": 3.65, "Li": 3.28, "O": 63.5, "Si": 20.44}, "how_its_cells_were_made": "The learned potential PET-MAD-S 1.6 cooled 6 melts of about 100 atoms (starting temperature 4100 to 4500 K) at 110 to 120 K/ps, with its pressure corrected to DFT's, to 45% of their starting temperature, and then to 300 K in a few ps. VASP, in r²SCAN+rVV10 without spin, then relaxed each glass's atoms and volume at 0 K. Springs kept the hot anions from pairing. So fast a quench leaves more disorder than a real glass has, and the composition may really crystallise or unmix.", "cell": "Number 1 of 6. One cell's values scatter about the glass's.", "atoms_in_the_cell": {"B": 9, "Ge": 4, "Li": 3, "O": 63, "Si": 20}, "structure": {"method": "A learned potential's quench, last relaxed in r²SCAN+rVV10 by our DFT code.", "cubic_cell_side_angstrom": 11.095, "positions_angstrom": {"B": [[4.47, 5.28, 3.86], [1.38, 1.72, 5.31], [4.18, 4.04, 6.01], [3.99, 5.24, 8.19], [5.69, 3.77, 0.74], [5.84, 0.03, 5.89], [3.69, 7.07, 2.59], [8.71, 3.23, 5.26], [6.61, 6.06, 0.79]], "Ge": [[6.21, 7.59, 3.24], [4.76, 1.31, 1.81], [4.65, 2.66, 8.28], [6.96, 9.05, 7.67]], "Li": [[7.23, 5.37, 4.68], [5.89, 2.6, 4.4], [7.12, 2.27, 6.55]], "O": [[4.93, 3.03, 1.59], [0.38, 4.78, 2.95], [6.47, 3.16, 10.87], [7.33, 7.28, 4.6], [4.13, 1.23, 3.43], [1.05, 8.46, 2.48], [7.46, 3.63, 5.1], [1.48, 8.6, 10.81], [5.64, 5.12, 0.96], [4.12, 4.15, 9.01], [7.45, 9.09, 9.33], [9.19, 7.98, 0.01], [0.46, 1.68, 6.32], [9.65, 10.31, 10.18], [4.28, 2.78, 6.57], [2.43, 0.88, 5.4], [4.26, 4.13, 4.66], [9.88, 0.71, 8.07], [9.82, 5.12, 7.36], [6.35, 1.12, 5.37], [4.07, 5.16, 6.8], [8.09, 1.31, 9.92], [6.67, 9.34, 3.14], [7.47, 5.95, 10.82], [9.52, 0.19, 5.48], [6.35, 0.66, 1.93], [9.69, 6.64, 5.31], [4.64, 10.56, 5.45], [1.19, 9.2, 8.09], [9.92, 5.88, 9.83], [0.84, 6.37, 0.88], [3.09, 8.01, 6.75], [3.15, 7.43, 1.39], [6.49, 10.57, 7.03], [4.5, 7.98, 3.2], [0.11, 10.63, 3.59], [9.02, 2.52, 6.44], [3.82, 6.44, 8.76], [8.56, 3.75, 9.23], [0.13, 3.7, 9.07], [7.62, 9.92, 0.72], [3.57, 8.97, 9.16], [0.24, 3.8, 0.59], [9.34, 8.98, 4.34], [6.41, 2.6, 8.32], [9.53, 5.62, 1.31], [8.32, 8.39, 6.78], [3.42, 5.84, 3.18], [5.6, 7.95, 7.62], [1.23, 2.63, 4.28], [2.07, 2.41, 10.42], [0.64, 6.96, 7.01], [5.72, 5.74, 3.75], [6.82, 7.09, 1.65], [1.09, 8.86, 5.27], [3.71, 0.67, 0.59], [8.66, 11.07, 2.91], [0.56, 4.84, 5.52], [9.74, 3.42, 4.35], [2.72, 10.13, 3.62], [4.07, 1.29, 9.12], [1.99, 10.96, 9.87], [10.66, 1.58, 10.48]], "Si": [[9.65, 10.53, 4.06], [11.08, 5.14, 1.45], [9.02, 6.39, 11.06], [8.45, 9.31, 10.6], [10.03, 1.25, 6.57], [10.75, 5.92, 6.3], [0.19, 3.89, 4.27], [7.39, 2.73, 9.64], [9.88, 4.6, 8.86], [1.61, 7.77, 1.1], [4.06, 7.89, 8.05], [9.59, 0.72, 9.65], [3.54, 0.14, 4.48], [8.66, 7.88, 5.28], [1.25, 9.48, 3.74], [2.03, 9.39, 9.5], [2.96, 1.06, 10.3], [7.3, 10.47, 2.2], [0.52, 2.87, 10.42], [1.49, 8.31, 6.74]]}}, "density": {"method": "The volume that VASP's r²SCAN+rVV10 gave after the learned potential's quench.", "known_error": "It was 4% from the measured density (root mean square) in 45 oxide glasses and dense films.", "g_per_cm3": 2.41}, "thermal_conductivity": {"method": "Calculated by the harmonic theory of Allen and Feldman, in r²SCAN+rVV10 without spin, by our plane-wave PAW DFT code. That relaxed the cell's atoms again at its volume, to 0.003 eV/Å, and found its force constants by perturbation theory, at 500 eV and Γ. They were interpolated to 4×4×4 wavevectors, with the long-ranged forces of the Born charges. A mode's diffusivity sums its couplings to the others by the heat flux, and we gave that sum's delta function a Gaussian's standard deviation of 1.5 meV, which is four spacings of the lower half of the modes. The modes have Bose–Einstein statistics, and the structure is frozen at every temperature. Anharmonicity, the long free paths of sound waves, any electrons' heat and a film's interfaces are left out.", "known_error": "It usually reads low, and it failed its check on films. For about 55 bulk oxide glasses at room temperature, it gave a median 0.8 of the measured value, and 0.65 to 1.1 for eight in ten. About a quarter of those were measured as diffusivities, which we multiplied by our own heat capacities. For 19 oxide and nitride films the median was 0.8 too, but that range was 0.5 to 1.6, and it predicted the changes between one laboratory's films no better than assuming none. In–Zn and In–Ga–Zn oxides read 0.45 to 0.75, and no oxide of Hf or Zr could be checked. Other temperatures are nearly unchecked, and the cold values can be much lower still, as Si₃N₄'s was at 100 K.", "at_300_k_w_per_m_k": 0.855, "along_x_y_and_z_at_300_k_w_per_m_k": [0.701, 0.866, 0.999], "by_temperature_w_per_m_k": {"100 K": 0.47, "150 K": 0.626, "200 K": 0.728, "250 K": 0.801, "300 K": 0.855, "400 K": 0.931, "500 K": 0.981, "600 K": 1.01}}, "dielectric_response": {"method": "Perturbation theory in r²SCAN+rVV10 by our DFT code, on a shifted 2×2×2 mesh, with the ions' part from the harmonic modes at Γ. One soft mode can dominate that part in a cell.", "known_error": "These weren't themselves checked against measurements. In 356 oxide cells both constants were a median 2% above those of a method in VASP, whose static constant erred by about 25% against measured oxides. That one was 1.6 to 1.8 times too high for five of nine films with much La or Zr, and only 0.4 to 0.6 of the four highest measured constants, those of Nb₂O₅, SrTa₂O₆, LaLuO₃ and a bismuth borate.", "electronic_dielectric_constant": 2.25, "static_dielectric_constant": 4.24, "mean_born_charges_e": {"B": 2.13, "Ge": 3.32, "Li": 1.02, "O": -1.61, "Si": 3.31}}, "run_times": ["r²SCAN+rVV10 relaxation, perturbation theory with a field and Allen–Feldman sums in our DFT code (99 atoms): 383 s on 16 vCPUs (AMD EPYC)."]}